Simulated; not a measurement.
{"formula": "La2Rh12Sb7", "space_group": "P-3", "property": "Bader charges", "method": {"name": "r²SCAN, with Bader's analysis of the density", "program": "our DFT code", "known_error": "In our tests on over 100 crystals, our DFT code's and VASP's mean charges of an element differed by 0.01 e in the median, and by about 0.3 e at most, in perchlorates, where our DFT code's match a calculation with all the electrons."}, "notes": ["Sites are numbered by element in the order of the structure's list, and are given only where an element's atoms differ by 0.05 e or more.", "A Bader charge is not an oxidation state: in a salt it's usually smaller, and in an alloy it also counts how the atoms share the space.", "Our own script averages the atoms' charges, and gives any maximum of the density on a bond between two like atoms of a non-metal or metalloid to those atoms.", "Electrons between the atoms, as in an electride, count as an atom's unless the density has a maximum there.", "The values leave out spin–orbit coupling."], "structure": {"cell": {"a": 10.474, "c": 4.126}, "sites": [["La", "2d", "1/3", "2/3", 0.2549], ["Rh", "6g", 0.0625, 0.4413, 0.7493], ["Rh", "6g", 0.1205, 0.2637, 0.2571], ["Sb", "1a", 0, 0, 0], ["Sb", "6g", 0.11, 0.7094, 0.7536]], "relaxed_in": "r²SCAN", "starting_structure": "a calculated one from the Alexandria database"}, "values": {"mean_charges_e": {"La": 1.6, "Rh": -0.48, "Sb": 0.37}, "charges_of_unlike_sites_e": {"Rh1": -0.57, "Rh2": -0.39, "Sb1": 0.55, "Sb2": 0.34}, "mean_basin_volumes_Å3": {"La": 21.1, "Rh": 18.4, "Sb": 18.4}}, "ground_state": {"method": "r²SCAN", "program": "our DFT code", "energy_above_hull_meV_per_atom": 0, "magnetic_order": "none"}, "run_times": {"this_property": ["Our DFT code, r²SCAN single point with Bader charges (21 atoms, 300 k-points): 35 s on 16 vCPUs (AMD EPYC)."]}}